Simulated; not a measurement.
{"formula": "LaCe2O4Br", "space_group": "P2/m", "property": "effective masses", "method": {"name": "r²SCAN+U without spin–orbit coupling or phonons, as the bare bands' conductivity masses, averaged over each edge's carriers at 300 K", "program": "The DFT code and BoltzTraP2 26.3.1"}, "notes": ["A carrier's mass is the harmonic mean over directions.", "The distance to the next band is the least at one k-point, among the states within 0.1 eV of the edge.", "A density-of-states mass is that of one band with both spins which would hold as many carriers.", "The moments are held in their order, which a real crystal may have lost at 300 K. Another order, even of nearly the same energy, can halve or double a heavy mass.", "These masses can depend strongly on the U, and with the same U two codes differed by a quarter in one of our tests. Real carriers in such a crystal may hop as small polarons, which are left out.", "The remaining notes are on the crystal's structure and ground state.", "An order of f orbitals can distort a crystal far more here than it really does.", "In our tests on UO₂, CeO₂ and CeF₃, the gap in r²SCAN+U was about 1 to 3 eV too narrow (against the measured gaps in Chen and Kaltsoyannis, J. Phys. Chem. C 126, 11426, 2022; Lukens et al., Chemical Science, 2023; and Itoh et al., Journal of Luminescence, 2009).", "r²SCAN+U can choose the wrong magnetic order, or give one to a crystal that really has none."], "caution": "Some of these results are doubtful; see the notes after them.", "structure": {"cell": {"a": 4.08, "b": 4.077, "c": 9.445, "beta": 92.36}, "sites": [["La", "1a", 0, 0, 0], ["Ce", "2n", 0.4697, 0.5, 0.7348], ["O", "2m", 0.4866, 0, 0.8423], ["O", "2n", 0.0126, 0.5, 0.1585], ["Br", "1c", 0, 0, 0.5]], "relaxed_in": "r²SCAN+U (U = 1 eV on Ce)", "starting_structure": "a calculated one from the Alexandria database"}, "values": {"electron_mass_mₑ": 0.55, "electron_masses_by_direction_mₑ": {"along b": 0.4, "at 2° from a": 0.41, "at 2° from the normal to the ab plane": 1.9}, "electron_density_of_states_mass_mₑ": 0.4, "effective_density_of_conduction_states_at_300_K_per_cm3": 6.4e+18, "conduction_bottom_at": "Γ", "distance_to_the_next_conduction_band_of_its_spin_eV": 0.65, "distance_to_the_conduction_bottom_of_the_other_spin_eV": 0.19, "hole_mass_mₑ": 21, "hole_masses_by_direction_mₑ": {"normal to the ab plane": 13, "along b": 26, "along a": 34}, "hole_density_of_states_mass_mₑ": 11, "effective_density_of_valence_states_at_300_K_per_cm3": 9e+20, "valence_top_at": "Γ", "distance_to_the_next_valence_band_of_its_spin_eV": 0.01, "distance_to_the_valence_top_of_the_other_spin_eV": 2.61}, "ground_state": {"method": "r²SCAN+U", "program": "dft", "energy_above_hull_meV_per_atom": 48, "magnetic_order": "ferromagnetic", "kind_of_order_is_decided_in_this_method": false}, "notes_on_the_results": {"notes": ["The gap of these bands, 0.67 eV, is well under HSE06's, 1.84, so their edges may be other states than the real ones, or have other shapes.", "The conduction band may be cerium's 4f, which r²SCAN misplaces.", "The remaining notes are on the crystal's structure and ground state.", "The crystal's relaxation began in space group P4/mmm with 8 atoms in the primitive cell, and didn't keep that symmetry.", "The magnetic order is undecided, since the lowest states are too close to rank with confidence.", "The gap depends on the order: in r²SCAN+U and on the same k-points, another state, with opposed spins and no net moment, has a gap that is 0.06 eV wider."], "on_the_method": {"known_error": "We have no test on magnets or on bands as narrow as its holes', whose masses depend strongly on the functional and the U, and whose real carriers often hop as small polarons."}}, "run_times": {"this_property": ["r²SCAN+U single point with band energies, 5 runs (8 atoms, 240 k-points, spin-polarised): from 16 s (bands at 100 k-points) to 76 s (bands at 320 k-points) on 16 vCPUs, summing to 2.8 min.", "BoltzTraP2, band interpolation and Boltzmann transport (8 atoms, 4 bands, 586 irreducible k-points): 11 s on 4 vCPUs (AMD EPYC).", "Together these used 46 vCPU-minutes."]}}